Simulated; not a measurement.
{"formula": "CuNiFeF6", "space_group": "P4_2nm", "property": "magnetic ordering temperature, exchange couplings and magnons", "method": {"name": "r²SCAN+U (U = 2.4 eV on Ni and 2.5 eV on Fe) fit to collinear orders' energies, with a classical Monte Carlo", "program": "The DFT code and UppASD 6.0.2", "known_error": "On oxides and fluorides with a U it was mostly too low, and came within a quarter of the measured ordering temperature for 7 of 9 in our first test but only 1 of 11 in a second, where it gave 0.1 to 2 times the measured one, and it was far too high for a ferromagnetic iodide."}, "notes": ["These values belong to the calculated collinear order, which may well not be the real one, and another order would have others.", "The couplings are from the energies of collinear orders, with the relaxed crystal held. 21 runs were made, in cells of up to 36 atoms. The k-meshes have 75 to 100 points.", "The Curie–Weiss temperature is much rougher than an ordering temperature, and can have the wrong sign where couplings compete.", "With a U the couplings and magnons may still be too strong. Classical spins order too low, which can hide that in the temperature.", "The remaining notes are on the crystal's structure and ground state.", "r²SCAN+U can choose the wrong magnetic order, or give one to a crystal that really has none."], "caution": "Some of these results are doubtful; see the notes after them.", "values": {"curie_temperature_K": null}, "structure": {"cell": {"a": 4.628, "c": 9.636}, "sites": [["Cu", "2a", 0, 0, 0], ["Ni", "2a", 0, 0, 0.3343], ["Fe", "2a", 0, 0, 0.6677], ["F", "4c", 0.2028, 0.2028, 0.497], ["F", "4c", 0.1978, 0.1978, 0.1735], ["F", "4c", 0.2007, 0.2007, 0.8323]], "relaxed_in": "r²SCAN+U (U = 2.4 eV on Ni and 2.5 eV on Fe)", "starting_structure": "a calculated one from the Alexandria database"}, "ground_state": {"method": "r²SCAN+U", "program": "dft", "energy_above_hull_meV_per_atom": 29, "magnetic_order": "ferrimagnetic"}, "notes_on_the_results": {"notes": ["This fit gave KCuF₃ five times its measured temperature, so with spins on Cu none of the figures below is given as a value.", "They are fitted to E = −Σ J e·e over pairs of unit vectors, so a positive J favours parallel spins. There are 16 couplings, out to 5.8 Å, which take in those of longer bonds. Of the couplings, 7 are too small to tell from none, and taken as none. The fit has no separate term for 5 bonds within that reach, the shortest at 5.82 Å, so their couplings are either missing or taken in by others. The fit misses the energies by 1.4 meV per spin, where those energies span 36 meV per spin. So large a misfit could hide weak couplings that matter, so the results are rough. The spins are Cu 0.9, Ni 2.0 and Fe 4.1 μB, by the orders' net moments.", "The chief couplings in meV, each with the first atom's number of such neighbours and how their spins lie: Cu–Fe +19.6 (1 at 3.20 Å, parallel), +11.2 (2 at 3.65 Å, parallel), −1.7 (2 at 3.65 Å, parallel); Cu–Ni −4.7 (2 at 3.64 Å, opposed), −2.0 (2 at 3.64 Å, opposed); Ni–Fe −3.7 (2 at 3.65 Å, opposed), −2.4 (2 at 3.65 Å, opposed); Cu–Cu −1.6 (4 at 4.63 Å, parallel), −3.9 (4 at 5.82 Å, parallel).", "All of one atom's couplings add up to: Cu +30.2, Ni +25.5, Fe +50.9 meV. In such a sum each counts as positive where it favours this order. In the model, parallel spins lie 17 meV per spin above this order, with the structure held.", "Cooled in UppASD, the model ends in a spiral or canted state, 0.07 meV per spin below this order. That gain is 0.4% of the cooled state's energy. In that state the Cu–Ni pairs at 3.64 Å that are opposed in this order have a mean cosine of −0.84, and the Cu–Fe pairs at 3.65 Å that are parallel in this order have a mean cosine of +0.76. The gain is under twice what the fit misses its own energies by, so it doesn't show which state is really lower.", "In a classical Monte Carlo (UppASD) the cooled state orders at 70 K, against 161 K in mean field. That state isn't the collinear order that was calculated. The Curie–Weiss temperature is +4.5 K for these classical spins. In a ferrimagnet the Curie–Weiss temperature describes only the susceptibility far above the transition, and says little about the transition itself.", "With the same couplings, quantum spins that all had one S would have mean-field and Curie–Weiss temperatures (S + 1)/S times as large as these classical ones. But the model's moments differ in size, and if the real spins do too, no such factor holds.", "The remaining notes are on the crystal's structure and ground state.", "The crystal has moments on Cu, which has no U, and in our tests on such compounds so narrow a gap in r²SCAN+U was typically a seventh of HSE06's."]}, "run_times": {"this_property": ["r²SCAN+U single point, 8 runs (18 atoms, 100 k-points, spin-polarised): 33 to 67 s each on 4 vCPUs (AMD EPYC), summing to 6.3 min.", "r²SCAN+U single point, 13 runs (36 atoms, 75 k-points, spin-polarised): 27 to 59 s each on 16 vCPUs (AMD EPYC), summing to 7.6 min.", "UppASD, classical Heisenberg Monte Carlo temperature scan with the model's ground state (6 spins and 34 couplings per cell, supercells of some thousands of spins): 23 s on 16 vCPUs (Intel Xeon).", "Together these used 2.6 vCPU-hours."]}}